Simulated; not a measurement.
{"material": "amorphous Ga₀.₆Zr₀.₄O₁.₇ on Si₃Ge", "family": "amorphous insulators on silicon, germanium and other cubic channels", "design": {"channel": "Si3Ge", "host": "Ga", "guest": "Zr", "share": 0.4, "nitrogen": 0}, "what": "one cell of amorphous Ga₀.₆Zr₀.₄O₁.₇", "formula": "Ga24Zr16O68", "method": "Quenched from the melt with the learned potential PET-MAD, which also gave the vibrations, and relaxed with its cell in r²SCAN (our DFT code). The gap with vibrations is from one snapshot, so its difference from the gap at rest is noisy. A gap is at Γ. It passes over one filled level for every 20 anions, and up to as many empty ones that are spread over fewer than ten atoms. The optical permittivity is from r²SCAN in VASP.", "check_against_measurements": {"summary": "This method failed its check, against internal photoemission from one group on 12 channels and photoemission from seven groups on silicon. Between channels, a change in the insulator's conduction edge over the channel's valence edge was 0.68 eV off (root mean square), where 0.5 was allowed and predicting no change gives 0.70. A change of insulator was 0.69 eV off for electrons, against 0.64, and 0.87 for holes, against 0.92. Without silica, both were about twice as far off as predicting no change. Against internal photoemission, the conduction edges of insulators other than silica lay 0.5 eV too low on silicon, on average, and 0.5 eV too high on germanium. Barriers for holes were 0.7 eV too high on average, and Al₂O₃'s and HfO₂'s on silicon 0.9 to 2.3 eV too high. Nine of the alloy channels weren't compared, SiGe among them. The channel's gap, which the barrier for electrons subtracts, is unchecked, as are the density, the permittivity and the bonds.", "properties": {}}, "caveats": ["By our own rule, a cell is partly crystallised if its cations' strongest Bragg peak is over half a perfect crystal's. Glassy ones have 0.15 to 0.4 of it, and some lie between.", "The hybrid's gaps of these glasses can miss those of real films by about 2 eV either way. Silica's is 9.9 eV against a measured 8.9 (Afanas'ev and Stesmans, 2000)."], "quench_ps": 14.1, "partly_crystallised": false, "density_g_cm3": 5.126, "optical_permittivity_zz": 3.905, "gap_ev": {"r2scan": 3.676, "hse06": 4.801, "dielectric_dependent_pbe0": 5.607, "dielectric_dependent_pbe0_with_vibrations": 5.559}, "cations": {"Ga": {"anions_around": 4.458, "median_bond_angstrom": 1.883}, "Zr": {"anions_around": 6.25, "median_bond_angstrom": 2.128}}, "largest_force_left_ev_angstrom": 0.039, "structure_from_learned_potential": {"lattice_angstrom": [[11.111, 0.0, 0.0], [0.0, 11.111, 0.0], [0.0, 0.0, 11.111]], "sites_fractional": [["Zr", 0.8478, 0.1959, 0.4704], ["O", 0.8919, 0.3902, 0.9284], ["O", 0.9808, 0.2385, 0.1136], ["Zr", 0.9547, 0.9492, 0.3301], ["Ga", 0.691, 0.3797, 0.2699], ["Zr", 0.0291, 0.6586, 0.6132], ["O", 0.7367, 0.9777, 0.7123], ["Ga", 0.4849, 0.4508, 0.4562], ["Ga", 0.3374, 0.2615, 0.513], ["O", 0.4829, 0.7916, 0.0692], ["Ga", 0.7761, 0.708, 0.2229], ["O", 0.495, 0.3134, 0.5508], ["O", 0.1325, 0.3049, 0.8246], ["Ga", 0.93, 0.8741, 0.0234], ["Ga", 0.8144, 0.7516, 0.8191], ["Ga", 0.0793, 0.1008, 0.1353], ["Zr", 0.7666, 0.3203, 0.7838], ["O", 0.0636, 0.8023, 0.3294], ["Ga", 0.5317, 0.6448, 0.1407], ["O", 0.9251, 0.2225, 0.7537], ["O", 0.025, 0.386, 0.3284], ["O", 0.1787, 0.7127, 0.5358], ["O", 0.9146, 0.0003, 0.5016], ["Zr", 0.9945, 0.2428, 0.9164], ["O", 0.9427, 0.9946, 0.1347], ["O", 0.6821, 0.7202, 0.7232], ["Ga", 0.5023, 0.406, 0.9474], ["O", 0.4752, 0.2514, 0.0119], ["O", 0.2809, 0.0964, 0.7843], ["O", 0.8898, 0.5984, 0.2922], ["O", 0.7923, 0.3714, 0.4005], ["O", 0.7911, 0.8683, 0.3042], ["O", 0.516, 0.9562, 0.2891], ["O", 0.0495, 0.5002, 0.5201], ["Zr", 0.783, 0.146, 0.1357], ["O", 0.2354, 0.3331, 0.6283], ["O", 0.3177, 0.4181, 0.429], ["O", 0.0447, 0.0254, 0.7297], ["O", 0.8017, 0.4047, 0.1464], ["Ga", 0.9062, 0.4941, 0.4241], ["O", 0.1692, 0.5866, 0.2995], ["O", 0.7456, 0.2548, 0.6057], ["O", 0.0527, 0.8205, 0.9203], ["Zr", 0.1809, 0.9536, 0.8561], ["Ga", 0.7792, 0.5073, 0.9979], ["O", 0.0103, 0.232, 0.5275], ["O", 0.7809, 0.4749, 0.7096], ["Zr", 0.26, 0.7483, 0.3648], ["O", 0.5344, 0.4248, 0.2973], ["Ga", 0.0326, 0.6658, 0.2237], ["O", 0.3981, 0.6829, 0.4695], ["O", 0.2857, 0.8773, 0.2353], ["Ga", 0.3096, 0.7964, 0.0923], ["O", 0.6402, 0.8349, 0.4951], ["O", 0.3137, 0.9071, 0.4628], ["Zr", 0.2655, 0.526, 0.1257], ["O", 0.3683, 0.6566, 0.2172], ["O", 0.8577, 0.6222, 0.5299], ["O", 0.1716, 0.7012, 0.0877], ["O", 0.9182, 0.7453, 0.1248], ["O", 0.6963, 0.6256, 0.0893], ["O", 0.8618, 0.1232, 0.3011], ["Ga", 0.5556, 0.7074, 0.4338], ["O", 0.2494, 0.1148, 0.5371], ["O", 0.6132, 0.2129, 0.7805], ["O", 0.392, 0.1955, 0.3621], ["O", 0.9239, 0.7952, 0.6954], ["O", 0.09, 0.5868, 0.7656], ["Ga", 0.7105, 0.0285, 0.877], ["Ga", 0.3327, 0.7328, 0.635], ["Ga", 0.1596, 0.4534, 0.4042], ["Zr", 0.506, 0.9699, 0.1009], ["O", 0.5471, 0.0226, 0.9164], ["O", 0.8752, 0.6284, 0.9103], ["Ga", 0.9082, 0.959, 0.663], ["Zr", 0.4474, 0.1642, 0.8375], ["O", 0.3037, 0.9172, 0.9807], ["Ga", 0.6557, 0.9548, 0.3749], ["O", 0.6375, 0.2333, 0.2051], ["Ga", 0.6178, 0.8651, 0.6576], ["O", 0.2816, 0.3566, 0.1751], ["O", 0.0443, 0.5208, 0.1035], ["O", 0.4564, 0.8507, 0.6642], ["Ga", 0.5965, 0.1816, 0.5921], ["Zr", 0.1123, 0.1953, 0.6656], ["O", 0.6161, 0.6882, 0.284], ["Ga", 0.9673, 0.3936, 0.1764], ["O", 0.8037, 0.1501, 0.9467], ["O", 0.6594, 0.4256, 0.915], ["O", 0.4499, 0.5168, 0.0585], ["O", 0.3791, 0.0937, 0.1577], ["O", 0.2204, 0.5199, 0.946], ["O", 0.3419, 0.5887, 0.7074], ["O", 0.7998, 0.8846, 0.9204], ["Zr", 0.4365, 0.2666, 0.1952], ["O", 0.5957, 0.5636, 0.5142], ["O", 0.1029, 0.0891, 0.9742], ["O", 0.6746, 0.0931, 0.4644], ["Ga", 0.3396, 0.9848, 0.6224], ["Zr", 0.3104, 0.0339, 0.3336], ["Ga", 0.7212, 0.5904, 0.6194], ["O", 0.4718, 0.0894, 0.6537], ["O", 0.4029, 0.3564, 0.8225], ["O", 0.6833, 0.0044, 0.1134], ["Zr", 0.0622, 0.6298, 0.9437], ["O", 0.2415, 0.8646, 0.7072], ["O", 0.1277, 0.0623, 0.2855], ["Zr", 0.2541, 0.4519, 0.7714]]}, "structure_after_r2scan": {"lattice_angstrom": [[10.802, 0.1, -0.002], [0.1, 11.101, -0.249], [-0.002, -0.249, 11.409]], "sites_fractional": [["Zr", 0.8455, 0.2066, 0.4687], ["O", 0.8943, 0.3927, 0.9331], ["O", 0.9838, 0.2389, 0.1141], ["Zr", 0.9622, 0.9564, 0.3323], ["Ga", 0.6873, 0.3818, 0.2686], ["Zr", 0.0328, 0.6526, 0.6158], ["O", 0.7412, 0.9789, 0.7093], ["Ga", 0.4784, 0.4549, 0.4577], ["Ga", 0.329, 0.2646, 0.5104], ["O", 0.4766, 0.7878, 0.0755], ["Ga", 0.7756, 0.7136, 0.2222], ["O", 0.4906, 0.3162, 0.5473], ["O", 0.1368, 0.2976, 0.8282], ["Ga", 0.9237, 0.8725, 0.0245], ["Ga", 0.815, 0.7561, 0.8162], ["Ga", 0.0873, 0.1003, 0.1354], ["Zr", 0.7679, 0.3287, 0.7818], ["O", 0.0658, 0.8041, 0.3267], ["Ga", 0.5284, 0.6458, 0.1477], ["O", 0.9227, 0.2228, 0.7601], ["O", 0.0168, 0.3869, 0.3213], ["O", 0.1765, 0.7091, 0.5308], ["O", 0.9205, 0.0032, 0.5026], ["Zr", 0.9963, 0.2376, 0.9216], ["O", 0.9494, 0.9932, 0.1361], ["O", 0.6806, 0.7263, 0.719], ["Ga", 0.5028, 0.4002, 0.9527], ["O", 0.4675, 0.2512, 0.0142], ["O", 0.2908, 0.08, 0.7799], ["O", 0.8885, 0.6052, 0.2921], ["O", 0.7851, 0.3764, 0.4018], ["O", 0.794, 0.8729, 0.3027], ["O", 0.5103, 0.9589, 0.2863], ["O", 0.0475, 0.4991, 0.5127], ["Zr", 0.7888, 0.1375, 0.1391], ["O", 0.2321, 0.3327, 0.6338], ["O", 0.3097, 0.4187, 0.4367], ["O", 0.0459, 0.0273, 0.7327], ["O", 0.7941, 0.4144, 0.147], ["Ga", 0.901, 0.5021, 0.4182], ["O", 0.1663, 0.5853, 0.2955], ["O", 0.7377, 0.253, 0.6099], ["O", 0.0534, 0.8165, 0.9228], ["Zr", 0.1788, 0.9463, 0.8543], ["Ga", 0.7775, 0.5139, 0.9992], ["O", 0.0065, 0.2401, 0.5355], ["O", 0.7882, 0.4784, 0.7063], ["Zr", 0.2619, 0.7463, 0.364], ["O", 0.5254, 0.4222, 0.3014], ["Ga", 0.0315, 0.6682, 0.2207], ["O", 0.3996, 0.6743, 0.4701], ["O", 0.2817, 0.873, 0.2363], ["Ga", 0.3008, 0.8024, 0.0898], ["O", 0.6376, 0.8415, 0.4928], ["O", 0.3164, 0.9054, 0.4615], ["Zr", 0.2647, 0.5252, 0.1259], ["O", 0.3695, 0.65, 0.2263], ["O", 0.8562, 0.6278, 0.5306], ["O", 0.1712, 0.6986, 0.0877], ["O", 0.9169, 0.7453, 0.1218], ["O", 0.694, 0.6348, 0.0893], ["O", 0.8666, 0.127, 0.3043], ["Ga", 0.5608, 0.7046, 0.4365], ["O", 0.252, 0.1142, 0.5428], ["O", 0.6345, 0.1988, 0.81], ["O", 0.384, 0.1978, 0.3599], ["O", 0.9291, 0.7961, 0.6966], ["O", 0.0907, 0.5813, 0.767], ["Ga", 0.7127, 0.0439, 0.8684], ["Ga", 0.3314, 0.7268, 0.631], ["Ga", 0.1547, 0.4544, 0.3921], ["Zr", 0.5053, 0.9678, 0.093], ["O", 0.5474, 0.0188, 0.9191], ["O", 0.8701, 0.6318, 0.9067], ["Ga", 0.9116, 0.9578, 0.6575], ["Zr", 0.4525, 0.1611, 0.8383], ["O", 0.3041, 0.9151, 0.9795], ["Ga", 0.6529, 0.952, 0.3709], ["O", 0.6373, 0.234, 0.2011], ["Ga", 0.619, 0.871, 0.6536], ["O", 0.2743, 0.3593, 0.1807], ["O", 0.0433, 0.5207, 0.1009], ["O", 0.4535, 0.851, 0.6604], ["Ga", 0.5908, 0.1808, 0.5742], ["Zr", 0.1095, 0.1957, 0.6693], ["O", 0.6169, 0.6889, 0.2879], ["Ga", 0.9638, 0.3976, 0.1715], ["O", 0.8213, 0.1378, 0.9601], ["O", 0.6578, 0.4348, 0.9105], ["O", 0.4513, 0.5119, 0.0651], ["O", 0.3763, 0.0915, 0.1562], ["O", 0.2243, 0.5168, 0.9453], ["O", 0.3437, 0.5841, 0.7024], ["O", 0.798, 0.8898, 0.9168], ["Zr", 0.4324, 0.2645, 0.1966], ["O", 0.6008, 0.5614, 0.5115], ["O", 0.1112, 0.0895, 0.9766], ["O", 0.6731, 0.0976, 0.451], ["Ga", 0.3396, 0.9843, 0.6258], ["Zr", 0.3199, 0.0279, 0.3344], ["Ga", 0.722, 0.5909, 0.6208], ["O", 0.4862, 0.0885, 0.6555], ["O", 0.4121, 0.3504, 0.821], ["O", 0.6846, 0.9984, 0.1183], ["Zr", 0.0602, 0.6256, 0.9428], ["O", 0.2342, 0.8538, 0.7078], ["O", 0.1314, 0.0646, 0.2837], ["Zr", 0.2578, 0.4517, 0.7726]]}, "run_times": ["r²SCAN and HSE06 on the channel's crystal in our DFT code (8 atoms): 120 s on 16 vCPUs (Intel Xeon).", "melt, quench and vibrations of the glass with PET-MAD, 6 runs (108 atoms): 845 to 2,530 s each on 4 vCPUs (AMD EPYC, Intel Xeon).", "r²SCAN relaxation of the glass in our DFT code, 6 runs (108 atoms): 100 to 278 s each on 16 vCPUs (AMD EPYC, Intel Xeon).", "levels of the glass in our DFT code, once with HSE06 and twice with dielectric-dependent PBE0, 6 runs (108 atoms): 224 to 487 s each on 16 vCPUs (AMD EPYC, Intel Xeon).", "melt and quench of the insulator on the channel with PET-MAD, 10 runs (231 atoms): 734 to 1,105 s each on 16 vCPUs (AMD EPYC, Intel Xeon).", "r²SCAN relaxation of the stack in our DFT code, 10 runs (231 atoms): 172 to 431 s each on 16 vCPUs (Intel Xeon)."]}